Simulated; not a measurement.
{"title": "The residual resistivity of amorphous Ru36W54C10", "composition, at.%": {"Ru": 35.7, "W": 54.3, "C": 10.0}, "series": ["The residual resistivity of amorphous Ru–W–C with Ru:W about 2:3", "The residual resistivity of amorphous Ru–W–C with about 10 at.% C"], "method": "The Kubo–Greenwood formula, summed by our own script on the levels and velocities of plane-wave PAW DFT in VASP 6.6.1, in r²SCAN, PBEsol and LDA, all on structures that PBEsol relaxed at 520 eV on 2×2×2 k-points. Each method has one self-consistent run on each cell, on 8 other inequivalent k-points, at 400 eV, with a Gaussian smearing of 0.1 eV and the PBE PAW datasets C, Ru and W. The runs have no spin, and no moments were tried. A periodic cell conducts perfectly by itself, so each one's conductivity, as a mean over directions, was summed with an added scattering rate η of 0.1 to 0.5 eV (a Lorentzian's half width), and fitted to 1/(ρ + aη) + cη. The result is the cells' mean ρ, and the extrapolation is our own. The atoms are at rest, so it leaves out phonons, as well as grain boundaries, surfaces, spin–orbit coupling and localisation beyond the cell.", "structures found by": "Three glasses of 140 atoms in a cube were quenched on the learned potential PET-MAD-XS, which has no spin, with every mass set to 40 u. Each random packing was held at 4200 K for 4 ps, cooled to 1260 K at a fixed volume, in 20 ps, and then further at zero pressure. The learned potential PET-MAD relaxed its atoms, and PBEsol then relaxed those and its volume. That is a far faster quench than any real one, and a deposited film may be less dense, differently ordered, partly crystalline or of several phases.", "our tests": "We haven't tested the size of the glass's cell, or the speed of its quench.", "lab check": "This method missed its lab check on glasses. r²SCAN (or PBEsol, for one with moments) was off by a factor of 1.5 on average, where our limit for passing is 1.35, against the measured resistivities of 14 amorphous alloys of transition metals with Si, Al or N. It was too low for 12 of them, and sevenfold too low for the richest in Si. It also put two of Ti with Si in the wrong order, among three pairs that differ only in composition. All were of two elements, only one had N, and none had Cu, Ru, Rh, Ir, B, C, O or two transition metals.", "results": {"r²SCAN": {"the residual resistivity, in µΩ·cm": 136, "the same from each cell alone, µΩ·cm": [131, 134, 142], "the same from η of 0.2 to 0.6 eV, µΩ·cm": 135, "states at the Fermi level, per eV and atom": 0.66}, "PBEsol": {"the residual resistivity, in µΩ·cm": 130, "the same from each cell alone, µΩ·cm": [126, 128, 135], "the same from η of 0.2 to 0.6 eV, µΩ·cm": 129, "states at the Fermi level, per eV and atom": 0.71}, "LDA": {"the residual resistivity, in µΩ·cm": 127, "the same from each cell alone, µΩ·cm": [124, 126, 133], "the same from η of 0.2 to 0.6 eV, µΩ·cm": 126, "states at the Fermi level, per eV and atom": 0.71}}, "the methods' range, as % of their mean": 7, "each element's rough share of the states at the Fermi level within the atoms' spheres, in r²SCAN, %": {"Ru": 45, "W": 54, "C": 1}, "the relaxed cells, in PBEsol": {"density, g/cm³": 16.1, "shortest and typical distance from an atom of the first element to the nearest of the second, Å": {"C–C": [2.94, 3.47], "C–Ru": [1.98, 2.09], "C–W": [2.0, 2.1], "Ru–Ru": [2.33, 2.62], "Ru–W": [2.36, 2.54], "W–W": [2.55, 2.66]}}, "the first cell": {"vectors, Å": [[12.551, 0.0, 0.0], [0.0, 12.551, 0.0], [0.0, 0.0, 12.551]], "atoms, Å": [["C", 8.06, 1.94, 5.4], ["C", 8.73, 6.98, 4.77], ["C", 1.38, 7.6, 1.15], ["C", 2.43, 3.03, 5.23], ["C", 5.35, 11.86, 0.46], ["C", 8.57, 3.77, 10.36], ["C", 7.62, 2.39, 1.65], ["C", 8.5, 8.96, 12.07], ["C", 1.16, 12.12, 7.3], ["C", 6.79, 11.78, 3.95], ["C", 11.72, 7.25, 5.58], ["C", 9.73, 5.05, 7.93], ["C", 10.85, 3.51, 5.14], ["C", 4.61, 2.06, 3.51], ["Ru", 10.58, 9.5, 12.43], ["Ru", 2.04, 6.38, 12.08], ["Ru", 2.28, 10.46, 10.89], ["Ru", 8.12, 12.1, 8.25], ["Ru", 10.19, 0.65, 7.3], ["Ru", 8.06, 12.39, 5.55], ["Ru", 8.27, 5.69, 9.29], ["Ru", 3.86, 7.73, 5.27], ["Ru", 5.36, 4.06, 3.28], ["Ru", 12.21, 2.34, 10.67], ["Ru", 1.71, 0.38, 1.76], ["Ru", 10.47, 5.8, 1.57], ["Ru", 0.59, 8.85, 12.15], ["Ru", 4.71, 0.63, 2.04], ["Ru", 0.7, 11.38, 3.74], ["Ru", 5.86, 11.61, 7.0], ["Ru", 4.2, 1.03, 7.42], ["Ru", 5.04, 0.21, 4.86], ["Ru", 3.31, 11.27, 3.33], ["Ru", 1.21, 6.15, 8.2], ["Ru", 9.51, 7.75, 3.1], ["Ru", 2.27, 2.51, 9.96], ["Ru", 10.98, 6.17, 9.11], ["Ru", 6.69, 8.31, 2.73], ["Ru", 0.61, 2.56, 1.86], ["Ru", 6.31, 2.06, 11.32], ["Ru", 2.28, 8.77, 7.43], ["Ru", 11.55, 8.86, 9.99], ["Ru", 5.76, 0.22, 9.29], ["Ru", 6.15, 10.87, 2.09], ["Ru", 7.14, 10.53, 12.08], ["Ru", 1.18, 4.38, 6.16], ["Ru", 11.88, 6.22, 3.76], ["Ru", 4.84, 6.55, 3.31], ["Ru", 5.61, 8.66, 0.41], ["Ru", 3.21, 2.8, 1.95], ["Ru", 9.44, 7.58, 10.87], ["Ru", 1.65, 9.47, 2.07], ["Ru", 4.61, 6.52, 11.69], ["Ru", 11.9, 11.29, 10.9], ["Ru", 0.17, 4.99, 10.79], ["Ru", 6.7, 1.64, 6.87], ["Ru", 11.65, 0.95, 0.18], ["Ru", 11.71, 2.65, 6.83], ["Ru", 7.24, 3.77, 5.05], ["Ru", 2.15, 7.07, 3.09], ["Ru", 7.36, 5.94, 3.47], ["Ru", 10.78, 10.34, 2.55], ["Ru", 3.16, 0.26, 9.79], ["Ru", 1.32, 4.49, 3.44], ["W", 3.32, 11.23, 0.75], ["W", 12.13, 8.86, 4.24], ["W", 5.4, 10.17, 4.61], ["W", 7.14, 0.52, 0.83], ["W", 1.36, 0.34, 11.55], ["W", 6.6, 7.42, 8.04], ["W", 11.6, 0.42, 2.8], ["W", 5.75, 2.98, 1.1], ["W", 12.53, 0.67, 8.68], ["W", 6.95, 4.55, 11.51], ["W", 11.29, 3.53, 0.21], ["W", 10.4, 11.24, 5.13], ["W", 9.96, 1.61, 4.61], ["W", 8.75, 12.12, 2.89], ["W", 9.54, 1.81, 1.83], ["W", 11.18, 3.67, 2.9], ["W", 8.52, 9.71, 1.53], ["W", 4.81, 10.99, 11.08], ["W", 9.98, 8.47, 5.9], ["W", 6.94, 1.52, 3.56], ["W", 10.6, 10.65, 8.02], ["W", 9.58, 5.03, 4.35], ["W", 7.88, 9.96, 6.84], ["W", 4.9, 2.79, 9.39], ["W", 7.82, 2.27, 9.07], ["W", 3.4, 5.25, 1.61], ["W", 3.2, 8.6, 12.45], ["W", 6.85, 7.93, 5.31], ["W", 0.33, 2.5, 4.57], ["W", 3.83, 10.85, 8.52], ["W", 12.4, 0.28, 5.72], ["W", 5.36, 5.61, 9.53], ["W", 11.88, 8.02, 1.8], ["W", 1.29, 6.89, 5.61], ["W", 3.3, 5.06, 4.76], ["W", 10.33, 3.45, 9.24], ["W", 9.19, 10.24, 10.26], ["W", 2.72, 5.11, 9.96], ["W", 1.63, 3.38, 12.26], ["W", 0.21, 10.31, 6.34], ["W", 4.96, 9.13, 7.01], ["W", 9.2, 2.19, 11.7], ["W", 2.65, 1.17, 4.13], ["W", 2.21, 9.44, 4.74], ["W", 1.55, 7.95, 9.9], ["W", 4.62, 2.81, 5.54], ["W", 0.52, 3.68, 8.59], ["W", 1.87, 1.69, 6.93], ["W", 6.57, 10.07, 9.23], ["W", 9.21, 8.14, 8.41], ["W", 9.75, 11.94, 0.25], ["W", 0.89, 10.61, 8.83], ["W", 11.34, 5.43, 6.53], ["W", 0.05, 11.07, 0.9], ["W", 9.58, 5.12, 11.61], ["W", 2.83, 11.67, 6.14], ["W", 6.88, 7.91, 10.73], ["W", 4.2, 8.44, 9.8], ["W", 8.36, 5.9, 6.55], ["W", 8.27, 4.34, 1.6], ["W", 4.17, 3.97, 11.82], ["W", 4.13, 8.88, 2.64], ["W", 3.86, 1.23, 12.17], ["W", 5.6, 5.61, 5.8], ["W", 3.41, 4.0, 7.61], ["W", 3.79, 6.65, 7.65], ["W", 9.18, 3.26, 6.77], ["W", 0.52, 5.5, 1.35], ["W", 11.62, 6.83, 11.89], ["W", 6.04, 6.0, 1.09], ["W", 8.17, 9.99, 4.17], ["W", 6.52, 4.13, 7.7], ["W", 12.05, 8.11, 7.62], ["W", 10.22, 0.42, 9.97], ["W", 7.76, 0.0, 10.77], ["W", 8.37, 7.13, 0.74]]}, "run_times": ["melting and quenching, on the learned potential PET-MAD-XS, 3 runs (140 atoms): 744 to 884 s each on 4 vCPUs (Intel Xeon).", "relaxations with the learned potential PET-MAD, and not DFT, 3 runs (140 atoms): 21 to 25 s each on 4 vCPUs (AMD EPYC, Intel Xeon).", "PBEsol relaxation, in VASP, 8 runs (140 atoms): 784 to 2,888 s each on 32 vCPUs (AMD EPYC, Intel Xeon).", "r²SCAN single point with optical matrix elements, in VASP, 3 runs (140 atoms): 1,112 to 1,659 s each on 32 vCPUs (AMD EPYC, Intel Xeon).", "PBEsol single point with optical matrix elements, in VASP, 3 runs (140 atoms): 1,017 to 1,497 s each on 32 vCPUs (AMD EPYC).", "LDA single point with optical matrix elements, in VASP, 3 runs (140 atoms): 615 to 1,391 s each on 32 vCPUs (AMD EPYC)."]}